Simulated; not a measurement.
{"formula": "La8CoRuPt2", "space_group": "P2/m", "property": "orbital make-up of the electronic states", "method": {"name": "r²SCAN, with Löwdin's projections of the states", "program": "our DFT code", "known_error": "In our tests on 61 crystals, our DFT code and VASP agreed within 0.05 eV on a centre and 1 point on a share nine times in ten, but another choice of orbitals often changes a share by 10 to 60% of itself, and typically moves a centre by 0.1 eV, or by 0.3 for an early metal's d and 0.7 for a metal's p."}, "notes": ["Our DFT code projects the states on free atoms' orbitals, made orthogonal by Löwdin's method, and our own script averages over energy, so counts and shares are approximate.", "A shell's centre is the mean energy of the middle 80% of its filled states, over all its element's atoms, and its marks are the means around their 10% and 90% points. Its count includes its share of the bonds, so a formally empty shell has one too.", "Energies are from the Fermi level, and states are counted down to −12 eV, or −17 for La 5d. A shell may have gaps between its marks, so its centre is a mean and needn't be a level. Weight in a distant band can pull a mark far out, and the centre too.", "Densities of states are of both spins, and are converged to about 5%, except beside narrow peaks and in dips. Those at the Fermi level are averaged over about 0.1 eV, so beside a steep edge they take in its tail.", "The rest of the states lies in shells that aren't named, such as most elements' outer s, or in no orbital, as between the atoms. Most metals' empty p shells aren't projected on, so their neighbours' counts and shares take in part of that weight.", "The d shell of La is wide enough to take in part of the neighbours' states, so its weight in the filled states and at the Fermi level can be too high.", "The f shell of La is empty in the free atom, so its count is mixed in from other states, and its weight in the filled states and at the Fermi level depends much on the projection.", "These states are calculated without spin–orbit coupling, which would split Pt 5d.", "The remaining notes are on the crystal's structure and ground state.", "r²SCAN puts the magnetic metals Cr, Fe and Co too low in energy beside many of their compounds, so one that has been made can seem unstable, most of all where that element is among its competing phases."], "structure": {"cell": {"a": 6.58, "b": 8.572, "c": 6.935, "beta": 91.39}, "sites": [["La", "2m", 0.3605, 0, 0.2512], ["La", "2n", 0.3616, 0.5, 0.2518], ["La", "4o", 0.1387, 0.2444, 0.7824], ["Co", "1a", 0, 0, 0], ["Ru", "1b", 0, 0.5, 0], ["Pt", "2l", 0.5, 0.2495, 0.5]], "relaxed_in": "r²SCAN", "starting_structure": "a calculated one from the Alexandria database"}, "values": {"filled_shells": {"La 5d": {"electrons_per_atom": 2.1, "centre_eV": -1.73, "lower_mark_eV": -4.0, "upper_mark_eV": -0.2}, "La 4f": {"electrons_per_atom": 0.2, "centre_eV": -1.92, "lower_mark_eV": -4.0, "upper_mark_eV": -0.2}, "Co 3d": {"electrons_per_atom": 7.9, "centre_eV": -1.69, "lower_mark_eV": -2.1, "upper_mark_eV": -1.3}, "Ru 4d": {"electrons_per_atom": 7.4, "centre_eV": -2.13, "lower_mark_eV": -2.6, "upper_mark_eV": -1.5}, "Pt 5d": {"electrons_per_atom": 8.8, "centre_eV": -3.91, "lower_mark_eV": -4.2, "upper_mark_eV": -3.5}}, "states_at_the_fermi_level_per_eV_per_atom": 0.78, "mean_states_per_eV_per_atom_in_ranges_from_the_fermi_level": {"−1.5 to 0 eV": 0.79, "−0.3 to 0 eV": 0.86, "0 to 0.3 eV": 0.81, "0 to 1.5 eV": 1.41}, "shares_at_the_fermi_level_percent": {"La 5d": 72, "La 4f": 7, "Co 3d": 2, "Pt 5d": 2, "Ru 4d": 1, "the rest": 16}, "states_at_the_fermi_level_per_eV_per_atom_of_its_element": {"La 5d": 0.84, "La 4f": 0.078, "Co 3d": 0.21, "Ru 4d": 0.13, "Pt 5d": 0.08}}, "ground_state": {"method": "r²SCAN", "program": "our DFT code", "energy_above_hull_meV_per_atom": 80, "magnetic_order": "none"}, "notes_on_the_results": {"notes": ["Within 1.5 eV of the Fermi level the density of states, per eV and atom and averaged over about 0.1 eV, is highest (1.79) at the upper end of that range. Within 1.5 eV of the Fermi level it is lowest (0.41) at −0.65 eV."]}, "run_times": {"this_property": ["Our DFT code, r²SCAN single point with density of states (12 atoms, 120 k-points, 800-point k-mesh for the density of states): 83 s on 16 vCPUs (AMD EPYC)."]}}